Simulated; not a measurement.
{"material": "amorphous SiO₂/largely crystalline HfO₂ with an oxide layer of 50% Ra and 50% Yb", "family": "dipole layers between amorphous silica and largely crystalline hafnia", "design": {"dopant": "Yb", "codopant": "Ra", "share": 50}, "added_cations_1e14_per_cm2": {"Ra": 3.63, "Yb": 3.63}, "method": "Learned potentials made this structure. NEP89 quenched the two films, and PET-MAD relaxed them, and then, with every mass set to 25 u, melted the middle of the stack at 5000 K, held it at 3200 K for 4.5 ps, cooled it to 1400 K in 9 ps and then to 100 K, and relaxed it. r²SCAN in VASP at 420 eV (PAW, Γ point, dipole correction) then relaxed it for up to 12 steps, towards 0.12 eV/Å. Atoms tagged 0 stayed where the potentials put them, and those tagged 2 moved as one body. A threshold shift is the vacuum step of a blank, which is the same stack with a layer of HfO₂, less this stack's. The learned potential is poor for open 4f shells, so it melted Lu in place of Yb, and only the DFT relaxation tells the two apart. There Yb is trivalent, with its 4f electrons held in the core, so their levels are left out of the gap. Our DFT code has no PAW file of Eu, Gd or Yb with 4f in the core, so VASP calculated these cells. The undoped ones are our DFT code's.", "check_against_measurements": "This method missed its check: for six elements, differences between mean shifts were 0.32 V off, where 0.25 was allowed and predicting no change gives 0.44. That supports a large change's direction, and not its size. The other quantities are unchecked. No measured shift was compared for Ra. No measured shift was compared for Yb.", "limits": "There is no silicon channel, gate metal or fixed charge, and the layer was put at the interface by hand. The potentials have no explicit long-range electrostatics. PET-MAD's energies favour large dipoles more than r²SCAN's do, so it probably exaggerates differences between layers. The slab's free faces can set its gap. The melt's height is fixed by an assumed volume for each oxide, which the added thickness mostly repeats.", "note": "This is one small glass. Its step scatters from glass to glass by 0.6 to 1.2 V, depending on the layer, so only the mean of many is a prediction. A state's shares are of its weight inside VASP's PAW spheres, and another division would give other shares.", "zero_of_the_shifts": "The blank only adds HfO₂ to HfO₂, which should shift nothing, yet its vacuum step lies 0.26 ± 0.05 V from that of the stack with no layer, for an unknown cause. So the zero of these shifts is unsure by about that much, and those from the blank were mostly more negative than the measured ones.", "threshold_shift_of_all_cells_V": {"mean": -0.791, "standard_error": 0.085, "cells": 128, "mean_from_the_stack_with_no_layer": -0.526}, "r2SCAN": {"vacuum_step_hafnia_less_silica_eV": -2.501, "slab_gap_eV": 3.074, "highest_filled_state_shares": {"O": 0.99, "Si": 0.01, "Hf": 0.0, "Yb": 0.0, "Ra": 0.0}, "lowest_empty_state_shares": {"O": 0.2, "Si": 0.0, "Hf": 0.79, "Yb": 0.01, "Ra": 0.0}, "threshold_shift_V": 1.149, "largest_force_left_eV_per_angstrom": 0.302, "dopants": {"Ra": {"effective_coordination_number": 6.97, "oxygen_bond_angstrom": 2.898, "share_of_its_oxygens_on_Si": 0.15, "share_of_its_oxygens_on_Hf": 0.85}, "Yb": {"effective_coordination_number": 4.44, "oxygen_bond_angstrom": 2.156, "share_of_its_oxygens_on_Si": 0.29, "share_of_its_oxygens_on_Hf": 0.76}}, "Si_O_Si_bridges": 45, "oxygens_on_one_Si": 7, "O_O_bonds": 0}, "structure_from_the_learned_potentials": {"cell_angstrom": [10.5, 10.5, 29.0], "elements": "O O O O Si O O Si O Si O Si O O O O O Si Si O O Si Si Si O Si O O O Si O O O Si Si O O O Si O Si O O Si O Si O O Si O O O O O Si O O O O O O Si O Si Si O O O Si O O Si O O Hf O O O O O Hf O Hf Hf O O O Hf Hf O Hf Hf O O Hf Hf O O O O O O O O O Hf O O Hf Hf O O O O O O O Hf O O O Hf Hf Hf O Hf Hf O O O Hf O O O Hf O O O Hf O Hf O Hf O Yb O O O O O O O O O Ra Ra Ra Yb Yb O Yb Ra", "tags": "111010101100111010101010011111110101000001110000000000011001110011110001112212122212112122222111111122121221212212112121112111222212211221112122111111111111111111", "positions_angstrom": [[2.05, 6.858, 9.342], [9.267, 2.96, 12.003], [6.011, 4.96, 13.379], [5.884, 2.443, 5.286], [0.673, 0.001, 10.475], [0.564, 1.267, 5.201], [6.987, 3.944, 11.059], [8.22, 1.629, 8.086], [8.606, 6.085, 9.422], [3.336, 5.884, 10.144], [4.979, 0.571, 7.051], [3.121, 4.092, 7.469], [5.74, 9.699, 11.954], [3.197, 9.14, 8.903], [0.943, 8.199, 12.459], [8.508, 2.124, 5.046], [0.704, 9.185, 9.558], [9.2, 8.319, 5.663], [1.796, 8.3, 8.749], [8.0, 7.351, 5.057], [5.544, 0.736, 9.706], [5.835, 0.018, 8.304], [7.973, 2.651, 11.128], [1.862, 1.843, 8.563], [3.276, 1.653, 5.417], [4.392, 8.064, 8.696], [8.334, 2.075, 9.636], [3.313, 4.803, 8.905], [9.072, 7.514, 11.724], [1.828, 6.712, 12.71], [6.724, 6.523, 11.496], [9.375, 9.056, 13.829], [7.012, 6.582, 7.334], [7.996, 7.038, 10.634], [3.934, 6.487, 5.956], [0.866, 5.755, 13.579], [9.583, 1.3, 7.283], [5.411, 6.386, 5.261], [4.66, 1.943, 6.236], [0.157, 7.94, 5.014], [6.974, 6.236, 5.733], [9.951, 10.147, 11.501], [3.02, 1.967, 9.702], [5.99, 5.032, 11.729], [1.915, 0.639, 7.472], [9.534, 1.0, 5.679], [1.792, 3.168, 7.601], [2.84, 7.321, 5.096], [8.152, 7.243, 8.294], [7.395, 0.229, 7.898], [2.162, 9.77, 5.21], [4.149, 7.168, 7.397], [7.429, 4.682, 5.414], [3.195, 5.057, 6.181], [1.643, 8.293, 5.594], [4.363, 1.45, 11.909], [4.472, 7.123, 9.996], [9.048, 9.944, 5.412], [7.467, 2.858, 7.328], [7.714, 8.233, 9.549], [2.289, 5.852, 11.464], [5.682, 0.654, 11.299], [4.41, 3.12, 7.325], [1.981, 0.748, 5.826], [2.86, 1.727, 11.314], [0.623, 1.357, 9.585], [5.678, 8.94, 8.374], [2.044, 2.786, 12.154], [7.337, 3.072, 5.72], [9.196, 7.953, 7.266], [1.437, 8.235, 7.19], [9.859, 8.751, 12.345], [3.933, 5.648, 19.436], [6.323, 8.799, 14.968], [2.225, 0.521, 23.558], [0.472, 6.92, 23.982], [4.579, 8.939, 17.4], [2.228, 9.768, 21.974], [2.208, 7.655, 17.842], [5.726, 9.775, 21.97], [9.224, 0.523, 23.556], [5.725, 7.248, 22.171], [1.642, 2.315, 16.552], [5.725, 0.525, 23.555], [9.127, 8.928, 16.636], [0.517, 3.153, 20.312], [5.725, 1.998, 22.165], [9.003, 2.913, 16.005], [7.476, 8.362, 22.454], [7.476, 4.48, 23.927], [5.725, 5.775, 23.559], [0.477, 3.108, 22.456], [3.976, 4.479, 23.931], [2.213, 3.711, 17.824], [9.174, 4.18, 19.771], [2.204, 4.228, 19.71], [0.541, 3.328, 15.259], [7.038, 9.973, 18.073], [0.91, 5.752, 19.634], [3.913, 9.899, 14.092], [0.475, 4.478, 23.928], [9.226, 7.243, 22.162], [0.055, 1.17, 16.895], [7.478, 6.922, 23.981], [7.846, 2.833, 20.252], [7.476, 3.112, 22.454], [2.225, 7.241, 22.168], [7.019, 8.19, 20.362], [3.974, 8.36, 22.458], [7.192, 8.383, 16.649], [7.476, 9.73, 23.929], [0.474, 9.727, 23.925], [9.337, 3.707, 17.85], [2.225, 1.991, 22.167], [3.565, 2.75, 20.312], [1.889, 0.325, 18.828], [3.973, 6.921, 23.986], [6.008, 6.402, 20.152], [9.226, 1.994, 22.167], [1.369, 9.057, 15.464], [7.56, 5.397, 19.73], [2.024, 7.408, 19.777], [3.975, 3.111, 22.456], [6.724, 4.99, 15.248], [6.019, 7.227, 18.32], [2.919, 0.76, 20.351], [2.225, 5.771, 23.56], [5.725, 4.526, 21.972], [3.975, 1.671, 23.982], [3.977, 9.729, 23.931], [5.595, 9.265, 19.216], [7.474, 1.672, 23.98], [9.223, 9.771, 21.971], [3.944, 8.264, 20.302], [2.068, 9.666, 13.65], [9.226, 4.52, 21.97], [0.475, 1.669, 23.986], [0.586, 8.531, 20.345], [9.964, 10.308, 15.31], [0.894, 0.695, 14.14], [9.225, 5.774, 23.554], [8.716, 4.387, 14.764], [0.476, 8.357, 22.453], [2.228, 4.52, 21.975], [0.398, 3.62, 13.089], [6.912, 3.195, 16.233], [3.061, 7.531, 13.417], [2.028, 0.215, 11.478], [6.99, 1.487, 11.83], [4.647, 0.484, 19.554], [4.527, 4.986, 11.12], [8.493, 1.151, 15.172], [4.986, 5.336, 16.161], [7.684, 6.525, 16.126], [5.786, 2.82, 18.618], [9.482, 0.058, 19.326], [10.446, 6.453, 16.0], [2.696, 9.769, 17.034], [4.166, 6.695, 17.437], [3.225, 1.231, 16.293], [5.124, 8.285, 13.3], [5.815, 1.145, 14.631]]}, "structure_after_r2SCAN": {"cell_angstrom": [10.5, 10.5, 29.0], "elements": "O O O O Si O O Si O Si O Si O O O O O Si Si O O Si Si Si O Si O O O Si O O O Si Si O O O Si O Si O O Si O Si O O Si O O O O O Si O O O O O O Si O Si Si O O O Si O O Si O O Hf O O O O O Hf O Hf Hf O O O Hf Hf O Hf Hf O O Hf Hf O O O O O O O O O Hf O O Hf Hf O O O O O O O Hf O O O Hf Hf Hf O Hf Hf O O O Hf O O O Hf O O O Hf O Hf O Hf O Yb O O O O O O O O O Ra Ra Ra Yb Yb O Yb Ra", "tags": "111010101100111010101010011111110101000001110000000000011001110011110001112212122212112122222111111122121221212212112121112111222212211221112122111111111111111111", "positions_angstrom": [[2.05, 6.863, 9.362], [9.27, 3.048, 11.922], [6.161, 4.771, 13.254], [5.884, 2.443, 5.286], [0.69, -0.007, 10.463], [0.564, 1.267, 5.201], [7.004, 3.986, 10.835], [8.22, 1.629, 8.086], [8.623, 6.069, 9.402], [3.321, 5.86, 10.131], [4.979, 0.571, 7.051], [3.121, 4.092, 7.469], [5.849, 9.751, 11.828], [3.197, 9.137, 8.906], [1.104, 8.123, 12.266], [8.508, 2.124, 5.046], [0.697, 9.183, 9.534], [9.2, 8.319, 5.663], [1.796, 8.301, 8.744], [8.0, 7.351, 5.057], [5.535, 0.821, 9.654], [5.835, 0.018, 8.304], [7.991, 2.703, 11.051], [1.862, 1.843, 8.563], [3.276, 1.653, 5.417], [4.394, 8.06, 8.701], [8.388, 2.051, 9.62], [3.324, 4.804, 8.893], [9.141, 7.441, 11.708], [1.915, 6.647, 12.622], [6.738, 6.531, 11.498], [9.709, 8.911, 13.8], [7.012, 6.582, 7.334], [8.037, 7.012, 10.628], [3.934, 6.487, 5.956], [0.965, 5.818, 13.611], [9.583, 1.3, 7.283], [5.411, 6.386, 5.261], [4.66, 1.943, 6.236], [0.157, 7.94, 5.014], [6.974, 6.236, 5.733], [9.992, 10.091, 11.499], [3.011, 1.972, 9.71], [6.028, 4.988, 11.641], [1.915, 0.639, 7.472], [9.534, 1.0, 5.679], [1.792, 3.168, 7.601], [2.84, 7.321, 5.096], [8.152, 7.243, 8.294], [7.395, 0.229, 7.898], [2.162, 9.77, 5.21], [4.149, 7.168, 7.397], [7.429, 4.682, 5.414], [3.195, 5.057, 6.181], [1.643, 8.293, 5.594], [4.37, 1.443, 11.899], [4.453, 7.13, 10.021], [9.048, 9.944, 5.412], [7.467, 2.858, 7.328], [7.736, 8.224, 9.566], [2.218, 5.676, 11.398], [5.702, 0.725, 11.236], [4.41, 3.12, 7.325], [1.981, 0.748, 5.826], [2.857, 1.716, 11.325], [0.624, 1.351, 9.584], [5.683, 8.942, 8.42], [2.032, 2.757, 12.176], [7.337, 3.072, 5.72], [9.196, 7.953, 7.266], [1.437, 8.235, 7.19], [10.013, 8.651, 12.269], [4.101, 5.12, 19.194], [6.574, 8.667, 14.607], [2.41, 0.016, 23.278], [0.658, 6.414, 23.702], [4.971, 8.422, 17.031], [2.414, 9.262, 21.694], [2.486, 7.244, 17.627], [5.911, 9.27, 21.69], [9.409, 0.017, 23.276], [5.91, 6.742, 21.891], [1.867, 1.898, 16.059], [5.91, 0.019, 23.275], [9.19, 8.761, 16.525], [0.691, 2.65, 20.05], [5.91, 1.492, 21.885], [9.262, 2.711, 15.792], [7.661, 7.856, 22.174], [7.661, 3.974, 23.647], [5.91, 5.269, 23.279], [0.662, 2.602, 22.176], [4.162, 3.973, 23.651], [2.398, 3.219, 17.498], [9.324, 3.696, 19.524], [2.374, 3.699, 19.352], [0.725, 3.183, 15.04], [7.128, 9.682, 17.936], [1.144, 5.267, 19.359], [4.083, 9.683, 13.945], [0.66, 3.972, 23.647], [9.411, 6.738, 21.881], [0.246, 1.032, 16.776], [7.663, 6.416, 23.701], [8.013, 2.334, 19.959], [7.661, 2.606, 22.173], [2.41, 6.735, 21.888], [7.23, 7.705, 20.143], [4.159, 7.854, 22.178], [7.214, 8.203, 16.351], [7.661, 9.224, 23.649], [0.659, 9.221, 23.645], [9.55, 3.59, 17.592], [2.41, 1.485, 21.886], [3.721, 2.246, 20.031], [1.98, -0.276, 18.619], [4.158, 6.415, 23.706], [6.16, 5.865, 19.936], [9.412, 1.488, 21.886], [1.586, 8.813, 15.383], [7.758, 4.947, 19.576], [2.241, 6.9, 19.537], [4.16, 2.605, 22.176], [6.946, 4.722, 15.072], [6.166, 6.759, 18.187], [3.015, 0.275, 20.072], [2.41, 5.265, 23.28], [5.91, 4.02, 21.692], [4.16, 1.165, 23.702], [4.162, 9.223, 23.651], [5.822, 8.745, 19.034], [7.659, 1.166, 23.7], [9.408, 9.265, 21.691], [4.164, 7.706, 20.073], [2.252, 9.497, 13.576], [9.411, 4.015, 21.69], [0.66, 1.163, 23.705], [0.781, 7.991, 20.113], [10.164, 10.082, 15.327], [1.326, 0.59, 14.36], [9.41, 5.268, 23.273], [8.95, 4.256, 14.581], [0.661, 7.851, 22.173], [2.413, 4.014, 21.695], [0.397, 3.796, 12.991], [7.222, 2.94, 16.007], [3.229, 7.4, 13.213], [2.05, 0.191, 11.471], [6.984, 1.587, 11.786], [4.68, -0.129, 19.258], [4.53, 5.008, 11.125], [8.779, 0.934, 14.987], [5.178, 4.794, 15.997], [7.694, 6.359, 15.915], [5.805, 2.242, 18.201], [9.621, -0.396, 19.103], [10.542, 6.229, 16.082], [3.07, 9.38, 16.859], [4.385, 6.193, 17.217], [3.572, 0.876, 16.285], [5.307, 8.153, 12.977], [6.034, 0.93, 14.446]]}, "run_times": ["melt and quench of 2 cells with the learned potential PET-MAD, 64 runs (162 atoms): 2,057 to 6,083 s each on 4 vCPUs (AMD EPYC, Intel Xeon).", "r²SCAN relaxation in VASP, 128 runs (162 atoms): 1,213 to 7,098 s each on 16 vCPUs (AMD EPYC, Intel Xeon).", "HSE06 single point in VASP, 4 runs (162 atoms): 1,849 to 2,240 s each on 16 vCPUs (AMD EPYC, Intel Xeon)."]}